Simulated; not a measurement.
{"film": "amorphous In–Ga–Zn oxide (In:Ga:Zn = 5:1:3)", "defect": "one H in an oxygen vacancy", "method": "Plane-wave PAW DFT in VASP 6.6.1, with the potentials In_d, Ga_d_GW, Zn, O and H, at 450 eV, in a periodic amorphous cell of about 72 metal atoms, made self-consistent at the one k-point (¼, ¼, ¼). Each run begins with a rough one in PBEsol, which in a charged cell gives a BRMIX warning, as it starts from neutral atoms. Every run is a single point at a structure that r²SCAN relaxed in our DFT code, in a cell that a learned potential had quenched. A defect's structure is a minimum from a search about one site. It needn't be the lowest there, nor its charge the stable one. The cell has one defect for about 100 O, and a uniform background cancels any charge. Its O are matched to the perfect film's by the least movement, which also names any vacant site, and a distance from the defect is from the nearest of that site and its H. r²SCAN and LAK are meta-GGAs, and HSE06 is a screened hybrid. A shift is a core electron's binding energy, as XPS sees it, less its element's mean in the perfect cell. An initial-state shift has no hole, and is that of the depth of r²SCAN's 1s level, for the metals too. A shift with the hole comes from the cost in total energy of taking an electron from one atom's O 1s, In 3d, Ga 2p or Zn 2p shell and out of the cell, while the valence electrons relax, without spin, and the atoms and the other core electrons are held. That cost less the 1s level's depth is set against its mean over eight O, or two atoms of that metal, drawn at random from the perfect cell, and the difference is added to the initial-state shift. A defect's cell is aligned with the perfect one on the levels of the half of the atoms that lie furthest from the defect. The atoms described are any hydroxyl's O, the nearest metal to any H on metal and, where electrons are trapped, the nearby metal or pair of metals whose spheres gain most s electrons in r²SCAN. Beside an H, those must also match the metals that hold the electrons in our DFT code. If that leaves no O or no metal, the most changed one is added, which is that within 4 Å whose 1s level the defect moves most, up or down. In, Ga and Zn count as bonded to O within 2.65, 2.35 and 2.5 Å, and to H within 2.45, 2.2 and 2.25, and H to O within 1.3.", "film's_making": "The film is modelled by 6 cubic, periodic and stoichiometric cells of 168 atoms, with no surface and no hydrogen of their own. A learned potential cooled each from a melt, at 10 K/ps from 1,900 to 700 K, at no pressure. 2 more of this film's cells were dropped for beginning to crystallise. r²SCAN relaxed the cells to zero pressure, though a cube keeps a shear stress of about 1 GPa, and aged them: it put a vacancy (neutral, and +2) or a proton at each O, or a hydride beside each metal atom, relaxed, undid that and relaxed again, and kept any form that was over 0.04 eV lower with no O–O or metal–metal bond. A wider search can still find lower ones. A sputtered or ALD film isn't made so, and its structure may differ.", "known_errors": "An initial-state shift can have the wrong sign beside a defect: in our first 450 or so defects, r²SCAN's hole added 0.4 to 1.0 eV at a hydroxyl, and took 0.3 to 1.0 eV from a metal with trapped electrons, 0.2 ± 0.1 from a hydride's metal and 0.1 ± 0.2 from an O beside a vacancy. Beside a charged defect that was alone, with no free carriers, the shifts would be roughly 0.2 eV higher for each positive charge and lower for each negative one, which can be 100% of them, and that isn't added. The few drawn atoms leave the zero of the shifts with a hole unsure by about 0.04 eV, or 8% of a shift of 0.5 eV. In five defects' cells, a cutoff of 600 eV or four k-points moved r²SCAN's shifts by at most 0.01 eV, or 2% of their mean size. Between gases, such shifts were within about 5% of those of PySCF with all electrons, though each metal had only two or three gases. No larger cell was tried, and no second code has repeated a film.", "lab_check": "Against hydroxyls' measured O 1s shifts in eight crystalline hydroxides and oxyhydroxides, r²SCAN's were 14% (0.16 eV) off on average, mostly too small, which passes our bar of 25%. LAK's and HSE06's were 12% off. In amorphous InGaZnO₄, ZnGa₂O₄ and ZnAl₂O₄, seven separations of O 1s from a metal's line, less the same in that metal's own oxide, were 92% (0.23 eV) off in r²SCAN, which misses that bar, though the sources themselves scatter by 0.1 to 0.3 eV. The shifts of metal–metal bonds in GaSe and InSe had the right sign and were 33% too small, but are too few for a test. No shift at a vacancy or a hydride was checked.", "series": "XPS shifts: single H atoms in oxygen vacancies in amorphous In–Ga–Zn oxide (In:Ga:Zn = 5:1:3)", "cell": {"name": "cell 2, site 94, from a later search", "atoms_with_no_defect": "In40 Ga8 Zn24 O96", "side_Å": 12.97, "film's_density_g/cm³": 6.31}, "charge": "−1", "hydrogen_is": "H on metal", "metals_about_the_vacant_site_in_the_perfect_film": "In3Zn", "atoms_within_4_Å_of_the_defect_or_described_below,_by_their_numbers_in_this_cell,_xyz_in_Å": "the vacant site: 0.47 -0.19 -0.72; H 167: 0.00 0.00 0.00; Zn 62: 0.02 -0.66 1.48; In 6: 1.30 0.55 -2.38; In 4: 1.35 -1.97 -1.04; In 33: -1.98 -0.53 -0.41; O 77: -2.05 0.95 1.25; O 165: -1.74 1.19 -1.56; O 96: -0.99 -2.27 -1.40; O 87: 1.31 -2.16 1.21; O 155: -1.65 -1.84 1.34; O 90: 0.69 0.43 2.87; O 160: -0.25 -0.49 -3.77; In 9: -1.84 2.61 0.01; O 164: 1.42 2.86 -1.71; Zn 54: -0.70 1.85 2.80; O 136: 3.58 -1.95 -0.58; O 113: 3.75 0.77 -1.84; O 102: 1.19 -2.80 -3.22; O 81: 3.36 0.57 1.52; Zn 52: -1.56 -3.41 0.15; O 76: -0.63 3.46 1.56; Zn 53: -1.43 -2.25 -3.47; In 8: 3.23 -1.49 1.76", "about_this_form": ["A wider search in r²SCAN has since found a lower form at this site and charge.", "In r²SCAN this form's highest filled level lies over the conduction edge or within 0.3 eV of it, so in a larger cell the band may take its electrons.", "Its H is bonded as at charge +1, and metals nearby trap the two further electrons. Except in Ga-rich films with no In, such forms nearly always lie over their site's form at +1 in HSE06, even with the Fermi level at the conduction edge."], "atoms": [{"line": "O 1s of atom 165", "is": "the most changed O within 4 Å", "neighbours_(and_how_many_O_each_metal_has)": "Zn at 1.87 Å (4 O), In at 2.08 Å (5 O), In at 2.12 Å (5 O)", "from_the_defect_Å": 2.62, "in_the_perfect_film": "Zn at 1.92 Å (4 O), In at 2.13 Å (6 O), In at 2.17 Å (5 O), In at 2.23 Å (6 O)", "moved_from_there_Å": 0.14, "initial-state_shift_in_r²SCAN_eV": -0.56, "of_which_the_change_from_the_perfect_film_eV": -0.49, "shift_with_the_hole_eV": {"r²SCAN": -0.64, "LAK": -0.66, "HSE06": -0.69}}, {"line": "Zn 2p of atom 62", "is": "the nearest metal to an H on metal", "neighbours": "O at 1.90, 2.00 and 2.05 Å; H at 1.62 Å; nearest metal In at 2.75 Å", "from_the_defect_Å": 1.62, "in_the_perfect_film": "O at 1.91, 2.02, 2.09, 2.15 and 2.24 Å; nearest metal In at 2.75 Å", "moved_from_there_Å": 0.16, "initial-state_shift_in_r²SCAN_eV": -0.01, "of_which_the_change_from_the_perfect_film_eV": 0.2, "shift_with_the_hole_eV": {"r²SCAN": -0.5, "LAK": -0.56, "HSE06": -0.57}}, {"line": "In 3d of atom 6", "is": "a metal with a share of the trapped electrons", "neighbours": "O at 2.16, 2.33, 2.41 and 2.51 Å; nearest metal In at 2.86 Å", "from_the_defect_Å": 2.0, "in_the_perfect_film": "O at 2.17, 2.17, 2.23, 2.23, 2.26 and 2.49 Å; nearest metal In at 3.26 Å", "moved_from_there_Å": 1.07, "s_electrons_gained_in_r²SCAN": 0.23, "initial-state_shift_in_r²SCAN_eV": 0.38, "of_which_the_change_from_the_perfect_film_eV": 0.12, "shift_with_the_hole_eV": {"r²SCAN": -0.37, "LAK": -0.35, "HSE06": -0.42}}, {"line": "In 3d of atom 4", "is": "a metal with a share of the trapped electrons", "neighbours": "O at 2.14, 2.26, 2.28, 2.34 and 2.39 Å; nearest metal In at 2.86 Å", "from_the_defect_Å": 2.01, "in_the_perfect_film": "O at 2.07, 2.10, 2.17, 2.22, 2.23 and 2.61 Å; nearest metal Zn at 3.06 Å", "moved_from_there_Å": 0.16, "s_electrons_gained_in_r²SCAN": 0.07, "initial-state_shift_in_r²SCAN_eV": 0.16, "of_which_the_change_from_the_perfect_film_eV": 0.24, "shift_with_the_hole_eV": {"r²SCAN": -0.51, "LAK": -0.51, "HSE06": -0.59}}], "other_atoms_within_4_Å": {"columns": "the atom (and its neighbours), its distance from the defect in Å, its initial-state shift in r²SCAN, and the change in that from the perfect film, in eV", "rows": ["In 33 (5 O and 1 H, was 6 O) 2.09 -0.29 -0.32", "O 77 (In2Zn2, was In2Zn3) 2.58 -0.68 -0.46", "O 96 (In2Zn2, was In3Zn2) 2.63 -0.11 0.06", "O 87 (In3Zn) 2.80 -0.08 0.03", "O 155 (InZn3) 2.81 -0.29 -0.04", "O 90 (In2Zn2) 2.98 -0.32 0.00", "O 160 (In2Zn2) 3.15 -0.04 -0.10", "In 9 (5 O) 3.19 -0.52 -0.21", "O 164 (In3Zn) 3.34 0.02 -0.17", "Zn 54 (5 O) 3.43 -0.57 -0.01", "O 136 (In4) 3.57 0.00 -0.06", "O 113 (In4, was In3) 3.59 -0.51 0.34", "O 102 (In3Zn) 3.68 -0.04 -0.23", "O 81 (In3) 3.73 -0.14 0.02", "Zn 52 (4 O) 3.76 0.03 0.02", "O 76 (InZn3) 3.84 -0.12 -0.03", "Zn 53 (5 O) 3.93 -0.05 -0.03", "In 8 (5 O) 3.93 0.52 -0.03"]}, "initial-state_shifts_in_r²SCAN_of_the_cell's_95_O": {"mean_change_from_the_perfect_film_of_the_13_within_4_Å_eV": -0.09, "greatest_eV": {"here": 1.07, "at_the_same_sites_in_the_perfect_film": 1.08}, "number_over_+0.8_eV": {"here": 2, "at_the_same_sites_in_the_perfect_film": 2}}, "rough_addition_to_the_shifts_beside_the_defect_if_it_were_alone,_with_no_background_or_free_carriers,_as_a_point_charge_in_the_film's_calculated_static_permittivity_eV": -0.18, "mean_seconds_for_one_hole_on_16_vCPUs,_with_the_last_two_starting_from_r²SCAN's_orbitals": {"the start in PBEsol": 236, "r²SCAN": 412, "LAK": 517, "HSE06": 2636}, "run_times": ["r²SCAN ground state, with core levels and field gradients, in VASP, 2 runs (168 atoms): 593 to 596 s each on 16 vCPUs (AMD EPYC, Intel Xeon).", "single points with a core hole in r²SCAN, then LAK, then HSE06, in VASP, 4 runs (168 atoms): 2,718 to 4,538 s each on 16 vCPUs (AMD EPYC, Intel Xeon).", "LAK ground state, with core levels and field gradients, in VASP (168 atoms): 593 s on 16 vCPUs (AMD EPYC).", "HSE06 ground state, with core levels and field gradients, in VASP (168 atoms): 2,093 s on 16 vCPUs (AMD EPYC)."]}